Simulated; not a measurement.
{"formula": "MgScGaO4", "space_group": "Imma", "property": "effective masses", "method": {"name": "r²SCAN without spin–orbit coupling or phonons, as the bare bands' conductivity masses, averaged over each edge's carriers at 300 K", "program": "The DFT code and BoltzTraP2 26.3.1", "known_error": "In our tests against HSE06 with spin–orbit coupling, r²SCAN's mean masses were 8% off for the electrons of 12 semiconductors and 13% off for the holes of nine, which were mostly too light."}, "notes": ["A carrier's mass is the harmonic mean over directions.", "The distance to the next band is the least at one k-point, among the states within 0.1 eV of the edge.", "The remaining notes are on the crystal's structure and ground state.", "The gap in r²SCAN is typically 20 to 30% too narrow, by our tests."], "structure": {"cell": {"a": 5.943, "b": 6.068, "c": 8.454}, "sites": [["Mg", "4c", 0.25, 0.25, 0.25], ["Sc", "4a", 0, 0, 0], ["Ga", "4e", 0, 0.25, 0.6293], ["O", "8h", 0, 0.007, 0.2468], ["O", "8i", 0.2435, 0.25, 0.0031]], "relaxed_in": "r²SCAN", "starting_structure": "a calculated one from the Alexandria database"}, "values": {"electron_mass_mₑ": 0.46, "electron_masses_by_direction_mₑ": {"along a": 0.43, "along b": 0.48, "along c": 0.49}, "electron_density_of_states_mass_mₑ": 0.45, "effective_density_of_conduction_states_at_300_K_per_cm3": 7.6e+18, "conduction_bottom_at": "Γ", "distance_to_the_next_conduction_band_eV": 1.27, "hole_mass_mₑ": 2.0, "hole_masses_by_direction_mₑ": {"along a": 1.1, "along c": 2.1, "along b": 7.2}, "hole_density_of_states_mass_mₑ": 3.4, "effective_density_of_valence_states_at_300_K_per_cm3": 1.6e+20, "valence_top_at": "Γ", "distance_to_the_next_valence_band_eV": 0.01}, "ground_state": {"method": "r²SCAN", "program": "dft", "energy_above_hull_meV_per_atom": 36, "magnetic_order": "none"}, "run_times": {"this_property": ["r²SCAN single point with band energies, 3 runs (14 atoms, 4×4×4 k-mesh): from 8 s (bands at 1 k-point) to 13 s (bands at 64 k-points) on 4 vCPUs (AMD EPYC), summing to 31 s.", "r²SCAN single point with band energies, 4 runs (14 atoms, 4×4×4 k-mesh): from 9 s (bands at 251 k-points) to 14 s (bands at 280 k-points) on 16 vCPUs (AMD EPYC), summing to 44 s.", "BoltzTraP2, band interpolation and Boltzmann transport (14 atoms, 5 bands, 613 irreducible k-points): 33 s on 4 vCPUs (AMD EPYC).", "Together these used 16 vCPU-minutes."]}}